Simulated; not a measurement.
{"formula": "As", "space_group": "R-3m", "property": "the elastic constants, and the bulk, shear and Young's moduli, in a hybrid", "method": {"name": "small strains in a hybrid, starting from the crystal as relaxed in HSEsol", "program": "dft", "run_in": "HSEsol", "as_run": ["The DFT code strained the relaxed crystal in HSEsol. Its stresses are corrected for a coarse k-mesh by runs of r²SCAN."], "by_quantity": ["bulk modulus: HSEsol, Hill's mean"], "in_general": "The crystal is strained slightly along each independent direction, in the hybrid that relaxed it and its own magnetic order. Each cell's atoms are relaxed on a coarse k-mesh, and r²SCAN's change of stress on a fine one corrects for that, except in a magnetic or correlated insulator, or where a strain nearly closes r²SCAN's gap. The moduli are Hill's means at 0 K. The DFT code relaxes the crystal and each strained cell's atoms, and gives the stresses. Our own scripts combine them and fit the constants."}, "notes": ["The DFT code strained the relaxed crystal in HSEsol. Its stresses are corrected for a coarse k-mesh by runs of r²SCAN."], "caution": "Some of these results are doubtful; see the notes after them.", "structure": {"cell": {"a": 3.544, "c": 14.959}, "sites": [["As", "6c", 0, 0, 0.2122]], "relaxed_in": "HSEsol", "starting_structure": "a measured one from the Crystallography Open Database"}, "values": {"bulk_modulus_in_GPa": 21, "shear_modulus_in_GPa": 14, "Young's_modulus_in_GPa": 34}, "notes_on_the_results": {"notes": ["Elastic constants in GPa (atoms relaxed under strains of about 1%, x along a and y in the plane of a and b): C₁₁ = 123, C₁₂ = 21.3, C₁₃ = 8.1, C₃₃ = 5.1, C₄₄ = 1.7, C₁₄ = −2.0.", "A polycrystal, by Hill's mean: bulk modulus 20.6 GPa, shear modulus 14.1 GPa, Young's modulus 34.3 GPa, Poisson's ratio 0.22. The crystal is so anisotropic that the mean is only a rough guide, since Reuss's and Voigt's bounds put the bulk modulus between 4.9 and 36.2 GPa and the shear modulus between 3.0 and 25.1 GPa.", "Held at the hybrid's lattice and not its own, and with its atoms relaxed, r²SCAN gives a bulk modulus of 25.5 GPa and a shear modulus of 14.4 GPa."], "on_the_method": {"caveats": ["Its layers, chains or molecules are all but unbound in this functional, so its volume probably depends on where the relaxation stopped."]}}, "run_times": {"this_calculation": ["r²SCAN relaxation in a fixed cell for the elastic constants, 5 runs (2 atoms, 1,323 k-points): from 12 s (3 steps) to 39 s (5 steps) on 4 vCPUs, summing to 2.3 min.", "HSEsol relaxation in a fixed cell for the elastic constants, 4 runs (2 atoms, 196 k-points): from 24 s (1 step) to 59 s (3 steps) on 16 vCPUs, summing to 2.9 min.", "r²SCAN single point for the elastic constants, 8 runs (2 atoms): from 2 s (196 k-points) to 8 s (1,323 k-points) on 4 vCPUs, summing to 37 s.", "Together these used 58 vCPU-minutes."]}}